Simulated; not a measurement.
{"formula": "C10H16O5", "space_group": "P-1", "property": "orbital make-up of the electronic states", "method": {"name": "r²SCAN+rVV10, with Löwdin's projections of the states", "program": "our DFT code", "known_error": "In our tests on 61 crystals, our DFT code and VASP agreed within 0.05 eV on a centre and 1 point on a share nine times in ten, but another choice of orbitals often changes a share by 10 to 60% of itself, and typically moves a centre by 0.1 eV, or by 0.3 for an early metal's d and 0.7 for a metal's p."}, "notes": ["Our DFT code projects the states on free atoms' orbitals, made orthogonal by Löwdin's method, and our own script averages over energy, so counts and shares are approximate.", "A shell's centre is the mean energy of the middle 80% of its filled states, over all its element's atoms, and its marks are the means around their 10% and 90% points. Its count includes its share of the bonds, so a formally empty shell has one too.", "Energies are from the valence-band top, and states are counted down to −12 eV. A shell may have gaps between its marks, so its centre is a mean and needn't be a level. Weight in a distant band can pull a mark far out, and the centre too.", "The shares of the highest filled and the lowest empty state are means over any states that are degenerate with them. Those within 0.3 eV can differ, since a flatter band nearby can outweigh that state.", "The rest of the states lies in shells that aren't named, such as most elements' outer s, or in no orbital, as between the atoms.", "The remaining notes are on the crystal's structure and ground state.", "In a crystal of molecules, the gap in r²SCAN+rVV10 was typically 35 to 45% narrower than by G₀W₀ in our tests."], "caution": "Some of these results are doubtful; see the notes after them.", "structure": {"cell": {"a": 6.245, "b": 6.399, "c": 13.887, "alpha": 86.62, "beta": 89.63, "gamma": 64.22}, "sites": [["C", "2i", 0.0119, 0.4875, 0.3338], ["C", "2i", 0.0453, 0.2581, 0.6559], ["C", "2i", 0.1587, 0.7639, 0.3956], ["C", "2i", 0.1563, 0.0504, 0.911], ["C", "2i", 0.1612, 0.5392, 0.735], ["C", "2i", 0.1618, 0.4134, 0.8319], ["C", "2i", 0.2236, 0.1528, 0.821], ["C", "2i", 0.2622, 0.1391, 0.5926], ["C", "2i", 0.3219, 0.4368, 0.9065], ["C", "2i", 0.485, 0.0089, 0.7987], ["H", "2i", -0.0129, 0.5949, 0.5952], ["H", "2i", -0.029, 0.1565, 0.9277], ["H", "2i", -0.0165, 0.4908, 0.862], ["H", "2i", 0.1208, 0.9467, 0.3989], ["H", "2i", 0.1106, 0.723, 0.7444], ["H", "2i", 0.1925, 0.4038, 0.3064], ["H", "2i", 0.1884, 0.681, 0.4684], ["H", "2i", 0.1787, 0.8759, 0.8983], ["H", "2i", 0.2671, 0.0414, 0.9729], ["H", "2i", 0.3199, 0.6759, 0.3549], ["H", "2i", 0.3393, 0.4694, 0.7052], ["H", "2i", 0.4025, 1.0034, 0.1392], ["H", "2i", 0.4125, 0.4977, 0.0731], ["H", "2i", 0.4749, 0.8504, 0.5458], ["H", "2i", 0.4544, 0.9178, 0.2626], ["H", "2i", 0.4883, 0.1659, 0.2161], ["O", "2i", 0.0694, 0.137, 0.7475], ["O", "2i", 0.2838, 0.4288, 0.9935], ["O", "2i", 0.3342, 0.2516, 0.5377], ["O", "2i", 0.35, 0.9117, 0.5965], ["O", "2i", 0.503, 0.4681, 0.8721]], "relaxed_in": "r²SCAN+rVV10", "starting_structure": "a measured one from the Crystallography Open Database"}, "values": {"filled_shells": {"C 2p": {"electrons_per_atom": 2.7, "centre_eV": -4.47, "lower_mark_eV": -8.4, "upper_mark_eV": -1.9}, "H 1s": {"electrons_per_atom": 0.7, "centre_eV": -4.83, "lower_mark_eV": -10.3, "upper_mark_eV": -2.2}, "O 2p": {"electrons_per_atom": 4.6, "centre_eV": -3.96, "lower_mark_eV": -8.6, "upper_mark_eV": -0.8}}, "shares_within_0.3_eV_of_the_valence_band_top_percent": {"O 2p": 67, "C 2p": 24, "H 1s": 5, "the rest": 4}, "shares_within_0.3_eV_of_the_conduction_band_bottom_percent": {"C 2p": 55, "O 2p": 33, "H 1s": 3, "the rest": 10}, "shares_of_the_highest_filled_state_percent": {"O 2p": 64, "C 2p": 27, "H 1s": 5, "the rest": 4}, "shares_of_the_lowest_empty_state_percent": {"C 2p": 55, "O 2p": 32, "H 1s": 3, "the rest": 11}}, "ground_state": {"method": "r²SCAN+rVV10", "program": "our DFT code", "energy_above_hull_meV_per_atom": 127, "magnetic_order": "none"}, "notes_on_the_results": {"notes": ["What a shell has below the lowest energy that is counted, as in the 2s bands of N, O and F, is left out, so its count can be short. That limit may run through a band here, so the marks and centres of H 1s may depend on it.", "The remaining notes are on the crystal's structure and ground state.", "Its volume ends 5% smaller than in the measured structure from which it began. The calculation leaves out thermal and zero-point expansion."]}, "run_times": {"this_property": ["Our DFT code, r²SCAN+rVV10 single point with density of states (62 atoms, 75 k-points, 400-point k-mesh for the density of states): 74 s on 16 vCPUs (AMD EPYC)."]}}